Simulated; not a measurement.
{"formula": "InGaF6", "space_group": "R-3", "property": "elastic stiffness", "method": {"name": "r²SCAN, from the stresses under strains of about 1% with the atoms relaxed, at 0 K", "program": "dft", "known_error": "In our tests of r²SCAN on semiconductors and insulators without moments, the bulk modulus was typically 6% from the measured one (167 crystals), and the shear modulus 4%, mostly too high (57)."}, "notes": ["The constants are the independent ones, in Voigt's notation, with x along a and y in the plane of a and b.", "The first three moduli are a polycrystal's, as Hill's means of Reuss's and Voigt's bounds, and they give the sound speeds and the Debye temperature. The hydrostatic bulk modulus is a single crystal's, in the limit of zero pressure. The minimum conductivity is Cahill's estimate of what vibrations alone would carry in the same solid fully disordered, at high temperature, and isn't the crystal's.", "An elastically stable crystal can still have unstable vibrations.", "The remaining notes are on the crystal's structure and ground state.", "The gap of a halide in r²SCAN is typically 25 to 35% too narrow, by our tests."], "caution": "Some of these results are doubtful; see the notes after them.", "structure": {"cell": {"a": 5.102, "c": 13.812}, "sites": [["In", "3a", 0, 0, 0], ["Ga", "3b", 0, 0, 0.5], ["F", "18f", 0.0191, 0.3793, 0.246]], "relaxed_in": "r²SCAN", "starting_structure": "a calculated one from the Alexandria database"}, "values": {"bulk_modulus_GPa": 30.1, "shear_modulus_GPa": 33.5, "young_modulus_GPa": 73.2, "poisson_ratio": 0.09, "elastically_stable": true, "elastic_constants_GPa": {"C11": 63.4, "C12": -13.3, "C13": 29.5, "C33": 101, "C44": 55.6, "C14": -25.7, "C15": -9.7}, "density_g_per_cm3": 4.78, "hydrostatic_bulk_modulus_GPa": 24.7, "bulk_modulus_bounds_GPa": [24.7, 35.4], "shear_modulus_bounds_GPa": [24.9, 42.0], "universal_anisotropy_index": 3.9, "bulk_over_shear_modulus": 0.9, "young_moduli_along_x_y_z_GPa": [39.5, 39.5, 66.0], "linear_compressibilities_along_x_y_z_per_TPa": [21.5, 21.5, -2.69], "longitudinal_sound_speed_km_per_s": 3.95, "transverse_sound_speed_km_per_s": 2.65, "mean_sound_speed_km_per_s": 2.89, "debye_temperature_K": 366, "minimum_lattice_thermal_conductivity_W_per_m_K": 0.93}, "ground_state": {"method": "r²SCAN", "program": "dft", "energy_above_hull_meV_per_atom": 0, "magnetic_order": "none"}, "notes_on_the_results": {"notes": ["The crystal is so anisotropic that its polycrystal's moduli are only a rough guide."]}, "run_times": {"this_property": ["r²SCAN relaxation in a fixed cell for the elastic constants, 4 runs (8 atoms, 6×6×6 k-mesh): from 11 s (3 steps) to 15 s (4 steps) on 16 vCPUs (AMD EPYC), summing to 51 s.", "r²SCAN relaxation in a fixed cell for the elastic constants (8 atoms, 6×6×6 k-mesh, 1 step): 14 s on 4 vCPUs (AMD EPYC).", "Together these used 15 vCPU-minutes."]}}